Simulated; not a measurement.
{"material": "amorphous SiO₂/largely crystalline HfO₂ with an oxide layer of 50% Dy and 50% Ti", "family": "dipole layers between amorphous silica and largely crystalline hafnia", "design": {"dopant": "Dy", "codopant": "Ti", "share": 50}, "added_cations_1e14_per_cm2": {"Dy": 3.63, "Ti": 3.63}, "method": "Learned potentials made this structure. NEP89 quenched the two films, and PET-MAD relaxed them, and then, with every mass set to 25 u, melted the middle of the stack at 5000 K, held it at 3200 K for 4.5 ps, cooled it to 1400 K in 9 ps and then to 100 K, and relaxed it. r²SCAN in our DFT code at 500 eV (PAW, Γ point, dipole correction) then relaxed it for up to 12 steps, towards 0.12 eV/Å. Atoms tagged 0 stayed where the potentials put them, and those tagged 2 moved as one body. The undoped stacks' and crystalline oxides' values were calculated beforehand in our DFT code, with the same PAW files. A threshold shift is the vacuum step of a blank, which is the same stack with a layer of HfO₂, less this stack's. The learned potential is poor for open 4f shells, so it melted Y in place of Dy, and only the DFT relaxation tells the two apart. There Dy is trivalent, with its 4f electrons held in the core, so their levels are left out of the gap.", "check_against_measurements": "This method missed its check: for six elements, differences between mean shifts were 0.32 V off, where 0.25 was allowed and predicting no change gives 0.44. That supports a large change's direction, and not its size. The other quantities are unchecked. Measured with Dy alone, in other stacks: about −0.25 V from a 1 nm cap, of which an unknown share reached the interface (Van Elshocht et al., Journal of Vacuum Science and Technology B 27, 209, 2009). Measured with Ti alone, in other stacks: about +0.25 V for 1 nm of its oxide (Maeng et al., Applied Physics Letters 96, 082905, 2010).", "limits": "There is no silicon channel, gate metal or fixed charge, and the layer was put at the interface by hand. The potentials have no explicit long-range electrostatics. PET-MAD's energies favour large dipoles more than r²SCAN's do, so it probably exaggerates differences between layers. The slab's free faces can set its gap. The melt's height is fixed by an assumed volume for each oxide, which the added thickness mostly repeats.", "note": "This is one small glass. Its step scatters from glass to glass by 0.6 to 1.2 V, depending on the layer, so only the mean of many is a prediction. A state's shares are as our DFT code divides it among the atoms, and another division would give other shares.", "caution": "Some of these results are doubtful; see the notes after them.", "zero_of_the_shifts": "The blank only adds HfO₂ to HfO₂, which should shift nothing, yet its vacuum step lies 0.26 ± 0.05 V from that of the stack with no layer, for an unknown cause. So the zero of these shifts is unsure by about that much, and those from the blank were mostly more negative than the measured ones. This layer's mean shift is negative from the blank and positive from the stack with no layer, so the calculation doesn't show which way it moves a threshold.", "threshold_shift_of_all_cells_V": {"mean": -0.219, "standard_error": 0.068, "cells": 127, "mean_from_the_stack_with_no_layer": 0.053}, "r2SCAN": {"vacuum_step_hafnia_less_silica_eV": -1.73, "slab_gap_eV": 3.722, "highest_filled_state_shares": {"Si": 0.01, "O": 0.95, "Hf": 0.02, "Dy": 0.01, "Ti": 0.01}, "lowest_empty_state_shares": {"Si": 0.0, "O": 0.23, "Hf": 0.07, "Dy": 0.0, "Ti": 0.7}, "threshold_shift_V": -0.672, "largest_force_left_eV_per_angstrom": 0.115, "dopants": {"Dy": {"effective_coordination_number": 4.84, "oxygen_bond_angstrom": 2.247, "share_of_its_oxygens_on_Si": 0.63, "share_of_its_oxygens_on_Hf": 0.37}, "Ti": {"effective_coordination_number": 4.02, "oxygen_bond_angstrom": 1.856, "share_of_its_oxygens_on_Si": 0.38, "share_of_its_oxygens_on_Hf": 0.31}}, "Si_O_Si_bridges": 39, "oxygens_on_one_Si": 19, "O_O_bonds": 0}, "structure_from_the_learned_potentials": {"cell_angstrom": [10.5, 10.5, 29.0], "elements": "Si O O O O O Si Si Si O O Si O O O O Si O Si O O Si Si O O O Si O O Si O O Si Si O Si O Si O O Si Si Si O O O O O Si O O O O O O O O O Si O O O Si O Si O Si O O O Si O Hf Hf Hf O O O O O O O O O O O O Hf Hf Hf O O Hf Hf Hf O Hf Hf O Hf Hf O O O O O Hf O O O Hf Hf O Hf O O O Hf O Hf O O O O O O O O Hf O O O O O O Hf Hf Hf O Hf O O O O O Dy Ti Ti O O O O Ti O O Ti O O O Dy Dy Dy O O O O", "tags": "1110001011101001010110000001010001111000110010010101001010110110100101012222112221122111111211222121212111221111211122122111122222122121222111221111111111111111111111", "positions_angstrom": [[1.4, 7.577, 11.925], [9.438, 5.152, 9.715], [4.446, 9.949, 10.063], [1.648, 9.165, 5.563], [3.771, 7.743, 5.185], [7.476, 1.032, 5.826], [4.77, 3.144, 16.694], [8.667, 5.42, 8.239], [1.234, 6.658, 15.025], [6.015, 4.159, 16.237], [6.833, 3.747, 10.524], [5.131, 8.196, 5.972], [10.251, 0.616, 12.501], [7.151, 5.95, 8.12], [3.136, 3.356, 7.129], [7.629, 6.861, 11.329], [9.757, 3.975, 6.217], [1.182, 7.207, 13.477], [4.71, 3.02, 7.101], [4.469, 2.692, 11.135], [1.647, 4.427, 9.233], [0.182, 9.459, 6.179], [2.316, 7.725, 5.882], [6.136, 0.165, 7.848], [9.752, 8.157, 5.842], [8.655, 4.036, 7.406], [6.038, 0.501, 6.289], [2.869, 8.412, 11.948], [9.465, 2.635, 5.412], [0.494, 4.902, 10.343], [4.958, 1.707, 6.163], [1.26, 6.576, 5.462], [10.224, 6.617, 6.027], [4.193, 8.598, 10.981], [7.474, 9.131, 15.374], [5.757, 2.613, 10.117], [1.629, 5.137, 15.163], [5.891, 5.716, 7.131], [1.317, 1.88, 8.43], [0.708, 3.971, 6.934], [5.94, 10.3, 9.403], [5.994, 8.85, 16.001], [0.189, 0.71, 8.589], [9.818, 6.382, 7.598], [8.334, 9.418, 11.693], [0.458, 9.828, 7.755], [9.933, 0.17, 5.463], [6.426, 1.13, 10.2], [9.016, 1.282, 6.18], [4.08, 4.59, 17.57], [6.062, 6.858, 5.956], [10.256, 0.312, 10.079], [9.345, 1.273, 7.8], [4.539, 5.926, 8.022], [3.797, 7.467, 9.882], [2.402, 7.455, 7.492], [0.339, 8.71, 11.481], [9.585, 5.311, 5.289], [10.121, 0.756, 14.159], [5.599, 8.441, 11.817], [4.741, 8.423, 7.543], [5.882, 9.427, 17.535], [9.842, 9.961, 11.416], [5.104, 2.772, 8.645], [7.142, 8.378, 11.174], [5.697, 9.625, 5.466], [1.774, 3.389, 7.999], [0.458, 3.706, 11.403], [5.662, 4.224, 6.531], [4.874, 9.706, 15.114], [3.788, 7.325, 8.299], [6.88, 8.997, 9.677], [4.436, 4.546, 23.375], [7.936, 9.799, 23.393], [6.186, 1.882, 22.278], [7.936, 0.767, 22.001], [2.717, 7.378, 20.144], [4.475, 0.04, 19.274], [6.187, 8.504, 23.762], [4.437, 3.293, 21.79], [7.939, 8.548, 21.808], [0.871, 6.979, 18.25], [2.18, 9.664, 19.025], [6.184, 5.694, 23.808], [6.182, 0.448, 23.814], [5.812, 1.684, 16.362], [3.256, 0.773, 13.672], [0.827, 8.353, 19.728], [4.437, 8.553, 19.587], [5.878, 5.804, 17.49], [7.789, 5.283, 17.982], [4.436, 0.766, 21.993], [7.82, 3.72, 19.556], [2.612, 5.972, 18.402], [4.435, 9.8, 23.39], [0.935, 0.767, 21.994], [0.936, 4.548, 23.38], [9.443, 0.89, 18.616], [4.438, 8.546, 21.806], [6.087, 0.883, 18.299], [7.934, 4.546, 23.378], [9.92, 9.77, 19.735], [2.686, 0.45, 23.811], [4.334, 7.067, 18.224], [4.378, 2.289, 18.13], [5.911, 7.219, 16.107], [2.687, 7.136, 22.287], [9.682, 3.254, 23.753], [7.895, 2.282, 18.141], [9.798, 10.328, 17.035], [4.391, 3.516, 19.763], [0.922, 3.367, 19.63], [9.689, 8.506, 23.764], [8.128, 8.499, 19.582], [9.62, 7.274, 20.242], [2.985, 3.748, 13.104], [7.936, 6.022, 21.995], [9.685, 1.885, 22.282], [6.245, 7.755, 20.045], [9.687, 7.137, 22.288], [2.688, 5.695, 23.808], [7.644, 10.415, 19.152], [9.709, 2.182, 20.2], [10.22, 6.92, 15.707], [2.678, 2.088, 20.112], [2.687, 3.255, 23.746], [0.931, 3.294, 21.796], [9.687, 0.45, 23.815], [2.686, 1.883, 22.276], [7.935, 3.294, 21.793], [2.683, 4.68, 19.929], [9.686, 5.695, 23.808], [0.937, 6.019, 21.994], [9.708, 4.557, 19.392], [0.936, 8.545, 21.806], [9.264, 8.769, 16.03], [0.936, 9.801, 23.389], [6.186, 7.137, 22.286], [6.184, 3.252, 23.747], [9.756, 5.631, 17.536], [6.132, 2.189, 20.106], [2.274, 7.621, 15.812], [4.437, 6.019, 21.989], [2.686, 8.507, 23.76], [2.828, 0.438, 16.717], [7.839, 3.222, 15.088], [7.245, 5.058, 11.819], [2.731, 0.772, 18.464], [5.966, 4.731, 19.494], [0.8, 1.874, 14.363], [8.705, 7.771, 17.753], [5.538, 5.159, 12.473], [4.624, 1.201, 14.747], [1.134, 6.302, 10.964], [0.932, 1.838, 18.212], [4.665, 3.596, 12.73], [0.125, 9.763, 14.662], [9.594, 4.104, 16.227], [1.214, 4.504, 17.862], [1.301, 3.263, 16.001], [1.697, 2.271, 12.347], [2.477, 9.588, 15.037], [8.031, 4.367, 13.22], [8.739, 1.324, 14.671], [5.665, 2.344, 13.775], [3.639, 2.754, 15.606]]}, "structure_after_r2SCAN": {"cell_angstrom": [10.5, 10.5, 29.0], "elements": "Si O O O O O Si Si Si O O Si O O O O Si O Si O O Si Si O O O Si O O Si O O Si Si O Si O Si O O Si Si Si O O O O O Si O O O O O O O O O Si O O O Si O Si O Si O O O Si O Hf Hf Hf O O O O O O O O O O O O Hf Hf Hf O O Hf Hf Hf O Hf Hf O Hf Hf O O O O O Hf O O O Hf Hf O Hf O O O Hf O Hf O O O O O O O O Hf O O O O O O Hf Hf Hf O Hf O O O O O Dy Ti Ti O O O O Ti O O Ti O O O Dy Dy Dy O O O O", "tags": "1110001011101001010110000001010001111000110010010101001010110110100101012222112221122111111211222121212111221111211122122111122222122121222111221111111111111111111111", "positions_angstrom": [[1.289, 7.703, 11.919], [9.413, 5.222, 9.706], [4.335, 9.965, 9.96], [1.648, 9.165, 5.563], [3.771, 7.743, 5.185], [7.476, 1.032, 5.826], [4.236, 3.508, 16.574], [8.667, 5.42, 8.239], [0.84, 6.809, 14.963], [5.537, 4.424, 16.12], [6.662, 3.723, 10.664], [5.131, 8.196, 5.972], [9.954, 0.688, 12.474], [7.151, 5.95, 8.12], [3.136, 3.356, 7.129], [7.454, 6.88, 11.38], [9.757, 3.975, 6.217], [1.156, 7.639, 13.561], [4.71, 3.02, 7.101], [4.281, 2.623, 11.06], [1.598, 4.425, 9.259], [0.182, 9.459, 6.179], [2.316, 7.725, 5.882], [6.136, 0.165, 7.848], [9.752, 8.157, 5.842], [8.655, 4.036, 7.406], [6.038, 0.501, 6.289], [2.727, 8.542, 11.826], [9.465, 2.635, 5.412], [0.432, 4.945, 10.354], [4.958, 1.707, 6.163], [1.26, 6.576, 5.462], [10.224, 6.617, 6.027], [4.09, 8.654, 10.926], [7.045, 9.501, 15.397], [5.644, 2.578, 10.151], [1.035, 5.271, 14.752], [5.891, 5.716, 7.131], [1.317, 1.88, 8.43], [0.708, 3.971, 6.934], [5.863, 10.298, 9.381], [5.581, 9.133, 15.995], [0.189, 0.71, 8.589], [9.818, 6.382, 7.598], [8.176, 9.455, 11.653], [0.458, 9.828, 7.755], [9.933, 0.17, 5.463], [6.335, 1.102, 10.232], [9.016, 1.282, 6.18], [3.578, 4.965, 17.363], [6.062, 6.858, 5.956], [10.242, 0.35, 10.088], [9.345, 1.273, 7.8], [4.539, 5.926, 8.022], [3.784, 7.451, 9.883], [2.402, 7.455, 7.492], [0.16, 8.751, 11.463], [9.585, 5.311, 5.289], [9.791, 0.939, 14.109], [5.46, 8.536, 11.818], [4.741, 8.423, 7.543], [5.41, 9.668, 17.554], [9.674, 10.01, 11.384], [5.104, 2.772, 8.645], [6.993, 8.395, 11.173], [5.697, 9.625, 5.466], [1.774, 3.389, 7.999], [0.256, 3.746, 11.381], [5.662, 4.224, 6.531], [4.416, 9.899, 15.118], [3.788, 7.325, 8.299], [6.751, 8.958, 9.657], [3.986, 5.0, 23.23], [7.486, 10.252, 23.248], [5.735, 2.336, 22.133], [7.486, 1.22, 21.856], [2.273, 7.91, 19.942], [3.914, 0.394, 19.132], [5.737, 8.958, 23.617], [3.986, 3.747, 21.645], [7.489, 9.002, 21.662], [0.333, 7.395, 18.151], [1.441, 10.207, 18.776], [5.733, 6.147, 23.662], [5.732, 0.901, 23.669], [5.324, 1.945, 16.307], [2.757, 0.794, 13.67], [0.344, 8.772, 19.608], [4.072, 8.905, 19.428], [5.42, 6.093, 17.345], [7.325, 5.572, 17.823], [3.986, 1.22, 21.848], [7.355, 4.077, 19.392], [2.117, 6.479, 18.067], [3.985, 10.254, 23.245], [0.485, 1.221, 21.848], [0.485, 5.001, 23.235], [8.987, 1.255, 18.524], [3.988, 8.999, 21.661], [5.581, 1.252, 18.236], [7.484, 5.0, 23.233], [9.386, 10.165, 19.695], [2.235, 0.904, 23.666], [3.942, 7.391, 18.114], [3.897, 2.694, 18.023], [5.509, 7.511, 15.983], [2.237, 7.59, 22.142], [9.232, 3.708, 23.608], [7.446, 2.639, 17.956], [9.385, 10.6, 17.012], [3.856, 3.977, 19.621], [0.491, 3.826, 19.453], [9.238, 8.96, 23.618], [7.666, 8.889, 19.451], [9.149, 7.681, 20.112], [2.695, 3.785, 12.932], [7.486, 6.475, 21.85], [9.235, 2.338, 22.137], [5.822, 8.098, 19.964], [9.237, 7.591, 22.143], [2.237, 6.148, 23.663], [7.171, 10.815, 19.021], [9.27, 2.599, 20.04], [9.838, 7.21, 15.575], [2.21, 2.531, 19.968], [2.237, 3.708, 23.6], [0.481, 3.748, 21.651], [9.236, 0.903, 23.67], [2.236, 2.337, 22.131], [7.485, 3.748, 21.648], [2.198, 5.15, 19.694], [9.235, 6.148, 23.663], [0.487, 6.473, 21.849], [9.252, 4.958, 19.259], [0.486, 8.998, 21.661], [8.85, 9.081, 15.971], [0.485, 10.255, 23.244], [5.736, 7.59, 22.141], [5.734, 3.706, 23.602], [9.281, 5.966, 17.411], [5.684, 2.579, 19.956], [1.921, 7.501, 16.006], [3.987, 6.473, 21.844], [2.236, 8.96, 23.615], [2.477, 0.673, 16.535], [7.38, 3.3, 15.212], [6.936, 5.12, 11.907], [2.232, 1.169, 18.262], [5.494, 5.1, 19.341], [0.415, 2.103, 14.246], [8.233, 8.069, 17.634], [5.199, 5.273, 12.376], [4.051, 1.4, 14.782], [1.049, 6.331, 11.088], [0.5, 2.299, 18.013], [4.366, 3.655, 12.587], [-0.172, 9.983, 14.687], [9.119, 4.348, 16.171], [0.742, 4.957, 17.634], [0.738, 3.537, 15.868], [1.404, 2.251, 12.277], [2.126, 9.6, 15.006], [7.602, 4.459, 13.376], [8.403, 1.465, 14.646], [5.17, 2.42, 13.773], [3.113, 3.03, 15.522]]}, "notes_on_the_results": {"known_limit": "Where our DFT code holds a lanthanide's 4f shell in the core, it uses pslibrary's PAW files with an added f projector. That projector was set by agreement with VASP, so a repeat in VASP isn't wholly independent. "}, "run_times": ["melt and quench of 2 cells with the learned potential PET-MAD, 64 runs (166 atoms): 2,446 to 5,198 s each on 4 vCPUs (AMD EPYC, Intel Xeon).", "r²SCAN relaxation in our DFT code, 127 runs (166 atoms): 114 to 1,018 s each on 16 vCPUs (AMD EPYC, Intel Xeon).", "HSE06 single point in our DFT code, 4 runs (166 atoms): 541 to 1,932 s each on 16 vCPUs (AMD EPYC, Intel Xeon)."]}